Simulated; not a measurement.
{"formula": "Mg2NiPt", "space_group": "Cmmm", "property": "plasma frequency and Fermi velocity", "method": {"name": "r²SCAN", "program": "The DFT code and BoltzTraP2 26.3.1", "known_error": "In our tests on 28 metals, its plasma frequencies missed the measured ones by 13% in the median and were mostly too high, most of all in the magnets Fe and FeSn, at 1.7 and 2.6 times the measured."}, "notes": ["BoltzTraP2 interpolated the bands from 1450 irreducible k-points. The sums over the Fermi surface are at 300 K, without spin–orbit coupling. The plasma frequency is Drude's, unscreened. All electrons are taken to have one mean free path λ, which isn't calculated. Correlations that make electrons heavier are left out."], "values": {"plasma_frequency_eV": 6.3, "rms_fermi_velocity_1e5_m_per_s": 9.7, "resistivity_times_mean_free_path_1e-16_ohm_m2": 12.4, "lowest_plasma_frequency_eV": 5.69, "highest_plasma_frequency_eV": 7.33, "resistivity_times_mean_free_path_along_best_axis_1e-16_ohm_m2": 8.63, "resistivity_times_mean_free_path_along_worst_axis_1e-16_ohm_m2": 15.8}, "structure": {"cell": {"a": 5.903, "b": 6.68, "c": 2.974}, "sites": [["Mg", "4e", 0.25, 0.25, 0], ["Ni", "2c", 0.5, 0, 0.5], ["Pt", "2d", 0, 0, 0.5]], "relaxed_in": "r²SCAN", "starting_structure": "a calculated one from the Alexandria database"}, "ground_state": {"method": "r²SCAN", "program": "dft", "energy_above_hull_meV_per_atom": 72, "magnetic_order": "none"}, "notes_on_the_results": {"notes": ["The plasma frequency is 7.33 eV along b, 5.74 along a and 5.69 along c, with a root mean square of 6.30. On their own k-mesh, these sums have 0.24 states per eV and atom at the Fermi level.", "The resistivity times λ is 8.63 × 10⁻¹⁶ Ω m² along b, 15.7 along a and 15.8 along c, with a harmonic mean of 12.4.", "The remaining notes are on the crystal's structure and ground state.", "Another structure of this formula, one built by analogy with a form of Mg₂PdPt, in space group Fm-3m, lies 25 meV per atom below the crystal."]}, "run_times": {"this_property": ["r²SCAN single point with band energies, 4 runs (4 atoms, 792 k-points): from 15 s (bands at 210 k-points) to 22 s (bands at 320 k-points) on 4 vCPUs (Intel Xeon), summing to 73 s.", "r²SCAN single point with band energies (4 atoms, 792 k-points, bands at 1,450 k-points): 12 s on 16 vCPUs (Intel Xeon).", "BoltzTraP2, band interpolation and Boltzmann transport, 3 runs (4 atoms, 4 bands): from 8 s (210 irreducible k-points) to 20 s (1,450 irreducible k-points) on 4 vCPUs (AMD EPYC), summing to 36 s.", "Together these used 10 vCPU-minutes."]}}